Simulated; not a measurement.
{"formula": "Tl2YGaI6", "space_group": "R3", "property": "Bader charges", "method": {"name": "r²SCAN+rVV10, with Bader's analysis of the density", "program": "our DFT code", "known_error": "In our tests on over 100 crystals, our DFT code's and VASP's mean charges of an element differed by 0.01 e in the median, and by about 0.3 e at most, in perchlorates, where our DFT code's match a calculation with all the electrons."}, "notes": ["A Bader charge is not an oxidation state: in a salt it's usually smaller, and in an alloy it also counts how the atoms share the space.", "Our own script averages the atoms' charges, and gives any maximum of the density on a bond between two like atoms of a non-metal or metalloid to those atoms.", "The values leave out spin–orbit coupling.", "The remaining notes are on the crystal's structure and ground state.", "The gap of a halide in r²SCAN+rVV10 is typically 25 to 35% too narrow, by our tests.", "With spin–orbit coupling a gap in r²SCAN+rVV10 is usually too narrow, so it needn't be nearer the real one than the gap without."], "structure": {"cell": {"a": 8.44, "c": 20.634}, "sites": [["Tl", "3a", 0, 0, 0], ["Tl", "3a", 0, 0, 0.4861], ["Y", "3a", 0, 0, 0.6996], ["Ga", "3a", 0, 0, 0.2054], ["I", "9b", 0.01, 0.405, 0.4469], ["I", "9b", 0.0682, 0.709, 0.2786]], "relaxed_in": "r²SCAN+rVV10", "starting_structure": "a calculated one from the Alexandria database"}, "values": {"mean_charges_e": {"Tl": 0.63, "Y": 1.97, "Ga": 0.59, "I": -0.64}, "mean_basin_volumes_Å3": {"Tl": 35.5, "Y": 16.0, "Ga": 23.8, "I": 51.4}}, "ground_state": {"method": "r²SCAN+rVV10", "program": "our DFT code", "energy_above_hull_meV_per_atom": 77, "magnetic_order": "none"}, "run_times": {"this_property": ["Our DFT code, r²SCAN+rVV10 single point with Bader charges (10 atoms, 98 k-points): 61 s on 4 vCPUs (Intel Xeon)."]}}